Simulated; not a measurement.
{"series": "Crystals in Pnma with 4 Ni, 4 Sc and 4 X in the primitive cell: Hall coefficients", "what_changes": "the element X, and at times its site or the structure's type", "about": "These values are gathered from the members' own records, and the series may have further members that aren't given here. A pair of members is compared in the methods that have both. The methods disagree on it if two put it in opposite orders, each by more than any stated margin, and it's otherwise too close to tell if one is within that margin. Signs are counted likewise. A percentage is null where the mean size is within the margin. Agreement between methods doesn't show that they're right.", "quantities": [{"quantity": "the mean weak-field Hall coefficient at 295 K, for equal mean free paths, in 1e-10 m³/C", "methods_and_checks": ["Plane-wave PAW DFT, on perfect crystals at zero pressure, some of which may really be disordered, or stable only at another pressure or temperature. The main method is r²SCAN. Every method takes the main one's 0 K lattice. The transport is semiclassical, and the scattering isn't calculated: all states are assumed to have equal paths. The mean is a third of the Hall tensor's trace, and is negative for electrons. Our Hall coefficients missed their lab check, which was fixed beforehand for equal paths. In 15 nonmagnetic compounds at room temperature, two of them silicides and none an aluminide, the main method's differed from the measured ones by a median 59%, with one sign wrong, and 5 of 14 elements' signs were wrong too. For equal times the compounds' differed by 57%, with no sign wrong. With the phonons' own scattering they differed by 39%, with no sign wrong, in the 14 that gave a value. Most of the measurements are of films or were read off figures, and three doubtful ones were left out. Other studies of three of our worst misses, which we looked for only afterwards, differ from those used by up to tenfold and lie nearer to ours, so these figures may overstate our errors up to twofold."], "members": [{"member": "ScNiP (Pnma)", "note": "In r²SCAN, PBEsol, LAK and HSE06 its Fermi surface is small, so a slight shift of its bands or slight doping could change these values greatly. In HSE06 the program found a gap on its coarse mesh, and warned that it may be false. The mean Hall coefficient's sign depends on the scattering: r²SCAN's for equal paths is the opposite of that for equal times, and so may be wrong. In r²SCAN its bands' parts of the mean Hall coefficient for equal paths nearly cancel, so unequal scattering could change even its sign. In r²SCAN its ρλ differs 2.7-fold between directions, so a polycrystal's Hall coefficient can lie far from this mean.", "r²SCAN": -43.1, "PBEsol": -39.1, "LAK": -48.0, "HSE06": -8.89}, {"member": "ScNiGe (Pnma)", "note": "In HSE06 the program warned of a possible lower state, with a gap or unpaired spins, though true metals can get that warning too. None was searched for. In r²SCAN its ρλ differs 2.9-fold between directions, so a polycrystal's Hall coefficient can lie far from this mean.", "r²SCAN": 2.83, "PBEsol": 2.76, "LAK": 2.85, "HSE06": 2.67, "r²SCAN with spin–orbit coupling": 2.81}, {"member": "ScNiSn (Pnma)", "note": "In HSE06 the program warned of a possible lower state, with a gap or unpaired spins, though true metals can get that warning too. None was searched for. In r²SCAN its ρλ differs 2-fold between directions, so a polycrystal's Hall coefficient can lie far from this mean.", "r²SCAN": 3.48, "PBEsol": 3.37, "LAK": 3.58, "HSE06": 3.64, "r²SCAN with spin–orbit coupling": 3.57}], "agreement": {"margin": 0.05, "all methods": {"on_each_member's_sign": {"agree": 3, "disagree": 0}, "on_each_pair's_order": {"agree": 3, "disagree": 0}}, "PBEsol against r²SCAN": {"on_each_member's_sign": {"agree": 3, "disagree": 0}, "on_each_pair's_order": {"agree": 3, "disagree": 0}, "mean_difference": 1.27, "mean_absolute_difference_as_percent_of_the_mean_size": 8.5, "mean_absolute_difference_in_changes_between_members_as_percent_of_their_mean_size": 8.8}, "LAK against r²SCAN": {"on_each_member's_sign": {"agree": 3, "disagree": 0}, "on_each_pair's_order": {"agree": 3, "disagree": 0}, "mean_difference": -1.59, "mean_absolute_difference_as_percent_of_the_mean_size": 10.2, "mean_absolute_difference_in_changes_between_members_as_percent_of_their_mean_size": 10.7}, "HSE06 against r²SCAN": {"on_each_member's_sign": {"agree": 3, "disagree": 0}, "on_each_pair's_order": {"agree": 3, "disagree": 0}, "mean_difference": 11.4, "mean_absolute_difference_as_percent_of_the_mean_size": 69.9, "mean_absolute_difference_in_changes_between_members_as_percent_of_their_mean_size": 73.8}, "r²SCAN with spin–orbit coupling against r²SCAN": {"on_each_member's_sign": {"agree": 2, "disagree": 0}, "on_each_pair's_order": {"agree": 1, "disagree": 0}, "mean_difference": 0.035, "mean_absolute_difference_as_percent_of_the_mean_size": 1.7, "mean_absolute_difference_in_changes_between_members_as_percent_of_their_mean_size": 16.9}}}, {"quantity": "the mean weak-field Hall coefficient at 295 K, for equal relaxation times, in 1e-10 m³/C", "methods_and_checks": ["Plane-wave PAW DFT, on perfect crystals at zero pressure, some of which may really be disordered, or stable only at another pressure or temperature. The main method is r²SCAN. Every method takes the main one's 0 K lattice. The transport is semiclassical, and the scattering isn't calculated: all states are assumed to have equal times. The mean is a third of the Hall tensor's trace, and is negative for electrons. Our Hall coefficients missed their lab check, which was fixed beforehand for equal paths. In 15 nonmagnetic compounds at room temperature, two of them silicides and none an aluminide, the main method's differed from the measured ones by a median 59%, with one sign wrong, and 5 of 14 elements' signs were wrong too. For equal times the compounds' differed by 57%, with no sign wrong. With the phonons' own scattering they differed by 39%, with no sign wrong, in the 14 that gave a value. Most of the measurements are of films or were read off figures, and three doubtful ones were left out. Other studies of three of our worst misses, which we looked for only afterwards, differ from those used by up to tenfold and lie nearer to ours, so these figures may overstate our errors up to twofold."], "members": [{"member": "ScNiP (Pnma)", "note": "In r²SCAN, PBEsol, LAK and HSE06 its Fermi surface is small, so a slight shift of its bands or slight doping could change these values greatly. In HSE06 the program found a gap on its coarse mesh, and warned that it may be false. The mean Hall coefficient's sign depends on the scattering: r²SCAN's for equal paths is the opposite of that for equal times, and so may be wrong. In r²SCAN its bands' parts of the mean Hall coefficient for equal paths nearly cancel, so unequal scattering could change even its sign. In r²SCAN its ρλ differs 2.7-fold between directions, so a polycrystal's Hall coefficient can lie far from this mean.", "r²SCAN": 79.5, "PBEsol": 37.3, "LAK": 60.7, "HSE06": 273.0}, {"member": "ScNiGe (Pnma)", "note": "In HSE06 the program warned of a possible lower state, with a gap or unpaired spins, though true metals can get that warning too. None was searched for. In r²SCAN its ρλ differs 2.9-fold between directions, so a polycrystal's Hall coefficient can lie far from this mean.", "r²SCAN": 3.29, "PBEsol": 3.09, "LAK": 3.2, "HSE06": 3.0, "r²SCAN with spin–orbit coupling": 3.35}, {"member": "ScNiSn (Pnma)", "note": "In HSE06 the program warned of a possible lower state, with a gap or unpaired spins, though true metals can get that warning too. None was searched for. In r²SCAN its ρλ differs 2-fold between directions, so a polycrystal's Hall coefficient can lie far from this mean.", "r²SCAN": 3.62, "PBEsol": 3.49, "LAK": 3.56, "HSE06": 3.45, "r²SCAN with spin–orbit coupling": 3.59}], "agreement": {"margin": 0.05, "all methods": {"on_each_member's_sign": {"agree": 3, "disagree": 0}, "on_each_pair's_order": {"agree": 3, "disagree": 0}}, "PBEsol against r²SCAN": {"on_each_member's_sign": {"agree": 3, "disagree": 0}, "on_each_pair's_order": {"agree": 3, "disagree": 0}, "mean_difference": -14.2, "mean_absolute_difference_as_percent_of_the_mean_size": 49.2, "mean_absolute_difference_in_changes_between_members_as_percent_of_their_mean_size": 55.2}, "LAK against r²SCAN": {"on_each_member's_sign": {"agree": 3, "disagree": 0}, "on_each_pair's_order": {"agree": 3, "disagree": 0}, "mean_difference": -6.32, "mean_absolute_difference_as_percent_of_the_mean_size": 21.9, "mean_absolute_difference_in_changes_between_members_as_percent_of_their_mean_size": 24.6}, "HSE06 against r²SCAN": {"on_each_member's_sign": {"agree": 3, "disagree": 0}, "on_each_pair's_order": {"agree": 3, "disagree": 0}, "mean_difference": 64.3, "mean_absolute_difference_as_percent_of_the_mean_size": 224.5, "mean_absolute_difference_in_changes_between_members_as_percent_of_their_mean_size": 254.3}, "r²SCAN with spin–orbit coupling against r²SCAN": {"on_each_member's_sign": {"agree": 2, "disagree": 0}, "on_each_pair's_order": {"agree": 1, "disagree": 0}, "mean_difference": 0.015, "mean_absolute_difference_as_percent_of_the_mean_size": 1.3, "mean_absolute_difference_in_changes_between_members_as_percent_of_their_mean_size": 27.3}}}, {"quantity": "the transverse magnetoresistance at 295 K, in 10 T and for a path of 10 nm, in %", "methods_and_checks": ["Plane-wave PAW DFT, on perfect crystals at zero pressure, some of which may really be disordered, or stable only at another pressure or temperature. The main method is r²SCAN. Every method takes the main one's 0 K lattice. The transport is semiclassical, and the scattering isn't calculated: all states are assumed to have equal paths. It's a mean over three axes at right angles, and has no lab check."], "members": [{"member": "ScNiP (Pnma)", "note": "In r²SCAN, PBEsol, LAK and HSE06 its Fermi surface is small, so a slight shift of its bands or slight doping could change these values greatly. In HSE06 the program found a gap on its coarse mesh, and warned that it may be false.", "r²SCAN": 7.2, "PBEsol": 5.6, "LAK": 7.7, "HSE06": 13.0}, {"member": "ScNiGe (Pnma)", "note": "In HSE06 the program warned of a possible lower state, with a gap or unpaired spins, though true metals can get that warning too. None was searched for.", "r²SCAN": 1.7, "PBEsol": 1.8, "LAK": 1.6, "HSE06": 1.5, "r²SCAN with spin–orbit coupling": 2.6}, {"member": "ScNiSn (Pnma)", "note": "In HSE06 the program warned of a possible lower state, with a gap or unpaired spins, though true metals can get that warning too. None was searched for.", "r²SCAN": 1.9, "PBEsol": 1.9, "LAK": 1.9, "HSE06": 1.9, "r²SCAN with spin–orbit coupling": 2.6}], "agreement": {"margin": 0.01, "all methods": {"on_each_member's_sign": {"agree": 3, "disagree": 0}, "on_each_pair's_order": {"agree": 2, "disagree": 0, "too_close_to_tell": 1}}, "PBEsol against r²SCAN": {"on_each_member's_sign": {"agree": 3, "disagree": 0}, "on_each_pair's_order": {"agree": 3, "disagree": 0}, "mean_difference": -0.5, "mean_absolute_difference_as_percent_of_the_mean_size": 15.7, "mean_absolute_difference_in_changes_between_members_as_percent_of_their_mean_size": 30.9}, "LAK against r²SCAN": {"on_each_member's_sign": {"agree": 3, "disagree": 0}, "on_each_pair's_order": {"agree": 3, "disagree": 0}, "mean_difference": 0.133, "mean_absolute_difference_as_percent_of_the_mean_size": 5.6, "mean_absolute_difference_in_changes_between_members_as_percent_of_their_mean_size": 10.9}, "HSE06 against r²SCAN": {"on_each_member's_sign": {"agree": 3, "disagree": 0}, "on_each_pair's_order": {"agree": 3, "disagree": 0}, "mean_difference": 1.87, "mean_absolute_difference_as_percent_of_the_mean_size": 55.6, "mean_absolute_difference_in_changes_between_members_as_percent_of_their_mean_size": 109.1}, "r²SCAN with spin–orbit coupling against r²SCAN": {"on_each_member's_sign": {"agree": 2, "disagree": 0}, "on_each_pair's_order": {"agree": 0, "disagree": 0, "too_close_to_tell": 1}, "mean_difference": 0.8, "mean_absolute_difference_as_percent_of_the_mean_size": 44.4, "mean_absolute_difference_in_changes_between_members_as_percent_of_their_mean_size": 100.0}}}]}